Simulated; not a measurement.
{"formula": "ZnHfO3", "space_group": "R-3c", "property": "band gap under pressure", "method": {"name": "r²SCAN, from cells of slightly less and more volume with the shape and atoms relaxed, at 0 K", "program": "dft", "known_error": "In our tests of r²SCAN on nine mostly stiff crystals without moments, the gap's dE/d ln V was on average 1.0 eV from the measured one and its dE/dP 7 meV per GPa, though a soft crystal's error per GPa can be many times that."}, "notes": ["The slopes leave out spin–orbit coupling, which can change them.", "The remaining notes are on the crystal's structure and ground state.", "The gap in r²SCAN is typically 20 to 30% too narrow, by our tests."], "structure": {"cell": {"a": 5.321, "c": 14.444}, "sites": [["Zn", "6a", 0, 0, 0.25], ["Hf", "6b", 0, 0, 0], ["O", "18e", 0.3599, 0, 0.25]], "relaxed_in": "r²SCAN", "starting_structure": "a calculated one from the Open Quantum Materials Database"}, "values": {"gap_slope_with_pressure_meV_per_GPa": 22.7, "gap_slope_with_log_volume_eV": -4.48, "least_direct_gap_slope_with_log_volume_eV": -4.25, "hydrostatic_bulk_modulus_GPa": 197}, "ground_state": {"method": "r²SCAN", "program": "dft", "energy_above_hull_meV_per_atom": 79, "band_gap_eV": 4.12, "band_gap_with_spin_orbit_eV": 4.11, "magnetic_order": "none"}, "notes_on_the_results": {"notes": ["With 2% less and more volume (steps of 0.02 in ln V), and the shape and atoms relaxed, the pressure changes by +4.09 and −3.78 GPa, which is a bulk modulus of 197 GPa. Each 1% of volume changes a by 0.22% and c by 0.57%.", "The r²SCAN gap changes by +87 meV when squeezed and by −92 meV when stretched, so dE/d ln V is −4.48 eV and dE/dP is 22.7 meV per GPa.", "The least direct gap changes by +82 meV when squeezed and by −88 meV when stretched, so its dE/d ln V is −4.25 eV and its dE/dP is 21.6 meV per GPa."]}, "run_times": {"this_property": ["r²SCAN relaxation in a fixed cell, 5 runs (10 atoms, 7×7×7 k-mesh): from 6 s (1 step) to 10 s (3 steps) on 16 vCPUs (AMD EPYC), summing to 38 s.", "r²SCAN single point with band energies, 3 runs (10 atoms, 108 k-points, bands at 41 k-points): 9 to 10 s each on 4 vCPUs (AMD EPYC), summing to 29 s.", "Together these used 12 vCPU-minutes."]}}